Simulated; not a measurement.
{"material": "amorphous Si₃N₄", "defect": "H in place of N", "method": "These results are calculated by density functional theory, in the hybrid HSE06 unless a key names another functional. The film is modelled by 6 periodic cells, with no surface, which were chosen from 32 for a low energy, a wide gap and few dangling bonds. First learned NEP potentials quenched them from the melt at about 20 K/ps and a chosen density, with springs against gas molecules, and the learned PET-MAD-S 1.6 annealed those. r²SCAN then aged each by keeping whichever of over 100 local disturbances lowered it, and r²SCAN+rVV10 relaxed it to zero stress. Plain r²SCAN then relaxed its atoms once more. Each site is a random N atom of a cell. The film only relaxes about the defect, and isn't melted or annealed with it, so an impurity that was there during growth may be bonded otherwise. Our plane-wave PAW DFT code relaxed each charge at fixed volume and spin, first in r²SCAN (500 eV) from distorted starts and from the neighbouring charges' structures, and then in HSE06 (450 eV) from the best of those, at Γ. Spin–orbit coupling and zero-point motion are left out. Charged cells have Kumagai and Oba's correction, and vertical levels that of Gake et al., both in our own code, with the film's dielectric constants from perturbation theory in r²SCAN, at Γ in one to three of its cells.", "known_error": "In our tests, mostly on vacancies, H and main-group guests in oxides and nitrides, a site's thermodynamic level in HSE06 moved by 0.05 eV in VASP at the same structures (root mean square), by 0.2 in a cell four times as large, and by 0.2 with 60% more starts, which moved a mean of six sites by 0.1. Most hardly moved, and a few by 1 eV or more. Those starts moved HSE06's vertical levels by 0.4 eV, and formation energies in both HSE06 and r²SCAN by 0.2, apart from two sites in Si₃N₄. Where we compared them, HSE06's gaps of such cells lay from about 1.5 eV under measured ones (SiO₂ and AlN) to about 1 over (Nb₂O₅), so whether a level near an edge is in a real film's gap isn't settled.", "check_against_measurements": "We found no measured level of an identified defect in an amorphous nitride. In HSE06, eleven vertical levels in amorphous oxides were 0.9 eV from measured absorption, photoemission and detrapping energies (root mean square), which misses our bar of 0.6, though an absorption also has the attraction that these leave out. The error in a change was 1.2 eV, against 2.1 for predicting none. HSE06's thermodynamic levels in two silicate glasses failed against redox potentials in melts: under 80% of pairs were in order, and changes were worse than predicting none. A melt compensates each charge and these cells don't, and the errors follow the defect's charge, by about 1 eV for each unit.", "warnings": ["Some of these results are doubtful; see the notes after them."], "definitions": "A level is the Fermi level at which two relaxed charges are equal in energy, whatever barrier lies between them. A vertical level keeps the atoms of its first charge, and has no attraction between electron and hole. Each method's edges are its own highest filled and lowest empty levels of the same cell with nothing added. They can be tail states, and they and the film's own traps can lie on the miscoordinated atoms that a fast quench leaves. U is the level at which a charge gains an electron less that at which it loses one. It is given only at sites where every carrier is on or beside the defect, so its mean needn't be the difference of the mean levels. A carrier counts as spread if under about half of it lies in a sphere of 15 atoms' volume. So small a cell can't hold a shallow, hydrogen-like state. A state with no unpaired electron is spin-restricted. Each method has its own state of each charge, which is the lowest that it found, except that one with a spread carrier has to be 0.7 eV lower to count, and one with a carrier trapped elsewhere 0.5 eV. Charges that weren't tried can be lower, as the film itself can trap further carriers. A bond is any contact within 0.45 Å of the covalent radii's sum that no third atom bridges at over 80°. Formation energies have the Fermi level at the method's own valence edge, and exchange atoms with H₂ molecules and N₂ molecules. They leave out what the glass itself gained, where undoing the defect shows a gain. An atom's spin or share is that in its Voronoi cell.", "charges_tried": ["+2", "+1", "0", "−1"], "site": "1 of 6", "place_angstrom": [7.38, 2.46, 10.07], "bonds_of_the_N_that_was_there_in_r2scan": "Si at 1.76, Si at 1.80, Si at 1.83, Si at 2.08 Å", "the_host_cells_atoms_by_number_of_bonds_in_r2scan": {"N": {"2": 2, "3": 59, "4": 3}, "Si": {"4": 47, "5": 1}}, "structure_before_relaxing_made_from_the_r2scan_host": {"lattice_angstrom": [[10.575, -0.064, 0.261], [-0.064, 10.598, 0.263], [0.263, 0.264, 11.013]], "positions_angstrom": {"N1": [5.86, 10.84, 11.1], "N2": [1.04, 10.21, 10.11], "N3": [1.37, 6.85, 0.72], "N4": [6.43, 2.37, 1.78], "N5": [6.8, 9.66, 8.43], "N6": [8.39, 6.2, 10.45], "N7": [9.11, 1.7, 3.11], "N8": [3.41, 5.21, 10.64], "N9": [2.42, 2.71, 6.55], "N10": [6.67, 8.37, 11.04], "N11": [2.14, 8.82, 8.37], "N12": [4.31, 4.57, 7.54], "N13": [10.57, 7.93, 3.21], "N14": [2.46, 6.14, 8.75], "N15": [5.8, 4.85, 0.33], "N16": [7.61, 4.13, 3.67], "N17": [10.26, 10.36, 1.89], "N18": [6.0, 1.8, 7.98], "N19": [4.03, 0.7, 6.29], "N20": [7.78, 2.88, 6.27], "N21": [1.61, 2.52, 3.01], "N22": [0.66, 5.0, 5.82], "N23": [8.38, 9.47, 3.97], "N24": [6.26, 0.21, 5.34], "N25": [8.85, 6.24, 7.53], "N26": [10.48, 2.3, 5.57], "N27": [8.78, 1.52, 8.12], "N28": [8.35, 6.68, 4.36], "N29": [3.2, 0.76, 8.81], "N30": [2.04, 1.33, 0.42], "N31": [7.31, 10.53, 1.84], "N32": [10.16, 8.44, 5.83], "N33": [1.06, 0.19, 6.83], "N34": [1.49, 5.61, 3.24], "N35": [4.04, 6.52, 1.69], "N36": [0.43, 5.0, 10.42], "N37": [5.37, 7.15, 4.33], "N38": [10.44, 2.09, 10.45], "N39": [3.53, 3.65, 1.97], "N40": [6.86, 6.54, 2.11], "N41": [10.54, 3.8, 8.13], "N42": [7.3, 8.27, 6.18], "N43": [0.49, 6.99, 7.58], "N44": [6.46, 5.39, 5.93], "N45": [9.54, 5.72, 2.01], "N46": [3.12, 4.54, 4.73], "N47": [3.68, 8.89, 10.78], "N48": [2.29, 3.32, 9.22], "N49": [8.63, 10.54, 10.34], "N50": [7.07, 4.43, 8.45], "N51": [9.64, 9.11, 8.41], "N52": [4.94, 8.86, 2.1], "N53": [4.69, 2.59, 10.42], "N54": [8.99, 0.14, 5.95], "N55": [4.15, 0.78, 2.23], "N56": [5.3, 2.98, 5.49], "N57": [2.66, 7.0, 5.89], "N58": [3.76, 9.32, 4.57], "N59": [6.28, 6.78, 8.38], "N60": [2.3, 9.06, 2.24], "N61": [4.75, 8.52, 6.75], "N62": [8.3, 3.71, 0.99], "N63": [0.56, 10.64, 4.13], "Si64": [5.8, 1.62, 9.67], "Si65": [0.72, 9.53, 2.73], "Si66": [7.63, 9.87, 5.49], "Si67": [2.42, 4.09, 3.21], "Si68": [3.72, 9.75, 2.94], "Si69": [4.95, 8.96, 0.35], "Si70": [2.12, 7.3, 7.59], "Si71": [2.7, 9.78, 9.67], "Si72": [0.77, 0.85, 11.01], "Si73": [4.17, 4.9, 0.93], "Si74": [7.39, 2.81, 8.03], "Si75": [10.58, 10.13, 5.98], "Si76": [6.89, 6.89, 5.23], "Si77": [8.92, 1.62, 9.87], "Si78": [9.34, 8.07, 4.35], "Si79": [0.84, 3.38, 6.35], "Si80": [9.26, 5.02, 0.46], "Si81": [5.87, 5.29, 7.54], "Si82": [10.4, 5.42, 7.49], "Si83": [5.35, 7.23, 2.63], "Si84": [7.79, 5.95, 8.82], "Si85": [7.97, 2.89, 2.5], "Si86": [0.63, 3.56, 9.45], "Si87": [6.81, 3.87, 5.22], "Si88": [6.26, 8.34, 7.6], "Si89": [1.91, 5.74, 4.95], "Si90": [9.7, 7.76, 7.34], "Si91": [5.56, 1.5, 6.33], "Si92": [8.32, 10.19, 8.65], "Si93": [6.71, 3.36, 0.37], "Si94": [8.81, 0.06, 2.5], "Si95": [3.34, 4.7, 8.97], "Si96": [7.46, 9.94, 11.36], "Si97": [8.1, 5.7, 3.0], "Si98": [3.16, 2.06, 9.98], "Si99": [0.45, 6.52, 2.19], "Si100": [6.74, 6.39, 0.4], "Si101": [1.89, 6.0, 10.43], "Si102": [9.05, 1.78, 6.37], "Si103": [2.88, 2.01, 1.82], "Si104": [3.81, 3.69, 6.05], "Si105": [0.2, 1.76, 3.68], "Si106": [4.66, 10.0, 5.84], "Si107": [2.61, 1.06, 7.12], "Si108": [0.65, 9.73, 8.48], "Si109": [2.79, 7.73, 1.17], "Si110": [4.08, 7.78, 5.33], "Si111": [5.81, 0.81, 1.54], "H112": [7.38, 2.46, 10.07]}}, "gap_in_hse06_ev": 4.44, "gap_in_r2scan_ev": 3.48, "levels": [{"charges": "+2/+1", "above_valence_edge_in_hse06_ev": 2.41, "below_conduction_edge_in_hse06_ev": 2.03, "above_valence_edge_in_r2scan_ev": 1.73}, {"charges": "+1/0", "above_valence_edge_in_hse06_ev": 1.21, "below_conduction_edge_in_hse06_ev": 3.23, "above_valence_edge_in_r2scan_ev": 0.66}, {"charges": "0/−1", "above_valence_edge_in_hse06_ev": 3.11, "below_conduction_edge_in_hse06_ev": 1.33, "above_valence_edge_in_r2scan_ev": 2.39, "notes_on_hse06": ["Here a carrier lies mainly on the film's atoms beyond the defect's first neighbours at charge −1, in a trap that the film has anyway or that the defect made."]}, {"charges": "+2/0", "above_valence_edge_in_hse06_ev": 1.81, "below_conduction_edge_in_hse06_ev": 2.63, "above_valence_edge_in_r2scan_ev": 1.19}], "vertical_levels": [{"from_charge": "+2", "to_charge": "+1", "above_valence_edge_in_hse06_ev": 3.55, "below_conduction_edge_in_hse06_ev": 0.89}, {"from_charge": "+1", "to_charge": "+2", "above_valence_edge_in_hse06_ev": 1.2, "below_conduction_edge_in_hse06_ev": 3.23}, {"from_charge": "+1", "to_charge": "0", "above_valence_edge_in_hse06_ev": 4.1, "below_conduction_edge_in_hse06_ev": 0.33}], "u_by_charge_in_hse06_ev": {"+1": -1.2}, "states_in_hse06": [{"charge": "+2", "unpaired_electrons": 0, "lowest_of_the_charges_tried_at_fermi_levels": "below 1.81 eV", "formation_energy_in_hse06_ev": -0.23, "formation_energy_in_r2scan_ev": 1.13, "correction_included_in_hse06_ev": 0.5, "bonds_of_the_added_H": "Si at 1.50 Å", "unpaired_electrons_tried_in_either_method": [0], "starts": {"HSE06": 1, "r²SCAN": 7}, "largest_force_ev_per_angstrom": 0.025, "relaxed_positions_of_atoms_that_moved_over_0.15_angstrom": {"N2": [1.24, 10.45, 9.99], "N9": [2.37, 2.78, 6.4], "N11": [2.27, 8.93, 8.36], "N15": [5.64, 4.97, 0.34], "N20": [7.69, 2.79, 6.17], "N29": [3.77, 0.75, 9.28], "N30": [2.09, 1.51, 0.5], "N33": [1.06, 0.18, 6.66], "N53": [5.07, 2.67, 10.45], "N62": [8.05, 3.68, 0.81], "Si64": [5.39, 1.23, 9.48], "Si71": [2.86, 9.84, 9.72], "Si73": [4.05, 5.0, 1.0], "Si85": [7.88, 2.88, 2.37], "Si93": [6.23, 3.37, 0.39], "Si98": [3.33, 2.22, 10.16], "Si107": [2.46, 1.13, 6.53], "Si108": [0.78, 9.82, 8.44], "H112": [7.78, 2.34, 10.2]}}, {"charge": "+1", "unpaired_electrons": 1, "carriers": "on or beside the defect", "formation_energy_in_hse06_ev": 2.18, "formation_energy_in_r2scan_ev": 2.86, "correction_included_in_hse06_ev": 0.09, "bonds_of_the_added_H": "Si at 1.51 Å", "atoms_with_most_spin": [{"atom": "Si93", "spin": 0.42, "from_the_added_atom_angstrom": 2.0, "bonds": "N at 1.74, N at 1.77, N at 1.80 Å"}, {"atom": "H112", "spin": 0.15}], "unpaired_electrons_tried_in_either_method": [1], "starts": {"HSE06": 1, "r²SCAN": 9}, "largest_force_ev_per_angstrom": 0.021, "relaxed_positions_of_atoms_that_moved_over_0.15_angstrom": {"N2": [1.15, 10.3, 10.06], "N15": [5.72, 4.98, 0.38], "N20": [7.7, 2.79, 6.17], "N29": [3.49, 0.74, 8.94], "Si64": [5.21, 1.28, 9.39], "Si93": [6.56, 3.46, 0.35], "Si98": [3.12, 2.16, 10.11], "H112": [7.81, 2.43, 10.22]}}, {"charge": "0", "unpaired_electrons": 0, "carriers": "on or beside the defect", "lowest_of_the_charges_tried_at_fermi_levels": "above 1.81 eV and below 3.11 eV", "formation_energy_in_hse06_ev": 3.38, "formation_energy_in_r2scan_ev": 3.52, "bonds_of_the_added_H": "Si at 1.45 Å", "shortest_new_or_shortened_unbridged_contacts_between_the_films_cations": ["Si74–Si77 at 2.33 Å"], "unpaired_electrons_tried_in_either_method": [0, 2], "starts": {"HSE06": 1, "r²SCAN": 18}, "largest_force_ev_per_angstrom": 0.047, "relaxed_positions_of_atoms_that_moved_over_0.15_angstrom": {"N2": [1.11, 10.38, 9.98], "N19": [4.17, 0.74, 6.37], "N20": [7.81, 2.79, 6.42], "N27": [9.32, 1.09, 7.94], "N29": [3.48, 0.74, 8.93], "N33": [1.21, 0.11, 6.68], "N49": [8.56, 10.72, 10.28], "N54": [9.06, 0.12, 5.73], "Si64": [5.19, 1.31, 9.44], "Si74": [7.43, 2.89, 8.22], "Si77": [9.03, 1.74, 9.48], "Si91": [5.75, 1.53, 6.38], "Si93": [6.57, 3.46, 0.47], "Si96": [7.39, 10.07, 11.25], "Si98": [3.06, 2.15, 10.08], "Si107": [2.67, 1.05, 6.97], "H112": [6.98, 2.83, 10.34]}}, {"charge": "−1", "unpaired_electrons": 1, "carriers": "some trapped elsewhere in the film", "lowest_of_the_charges_tried_at_fermi_levels": "above 3.11 eV", "formation_energy_in_hse06_ev": 6.49, "formation_energy_in_r2scan_ev": 5.91, "correction_included_in_hse06_ev": 0.27, "bonds_of_the_added_H": "Si at 1.46 Å", "shortest_new_or_shortened_unbridged_contacts_between_the_films_cations": ["Si74–Si77 at 2.33 Å"], "atoms_with_most_spin": [{"atom": "Si107", "spin": 0.55, "from_the_added_atom_angstrom": 6.0, "bonds": "N at 1.71, N at 1.74, N at 1.77 Å"}], "other_minima": [{"uncorrected_energy_over_this_in_hse06_ev": 1.14, "unpaired_electrons": 1, "carriers": "on or beside the defect"}], "unpaired_electrons_tried_in_either_method": [1], "starts": {"HSE06": 2, "r²SCAN": 16}, "largest_force_ev_per_angstrom": 0.006, "relaxed_positions_of_atoms_that_moved_over_0.15_angstrom": {"N2": [1.17, 10.4, 9.96], "N5": [6.96, 9.61, 8.4], "N9": [2.41, 2.74, 6.35], "N17": [10.21, 10.31, 1.74], "N18": [6.12, 1.77, 8.14], "N19": [4.08, 0.74, 6.46], "N20": [7.84, 2.81, 6.44], "N27": [9.34, 1.07, 7.93], "N29": [3.73, 0.67, 9.3], "N30": [1.94, 1.44, 0.5], "N33": [1.13, 0.02, 6.5], "N49": [8.56, 10.73, 10.29], "N51": [9.79, 9.04, 8.44], "N54": [9.0, 0.13, 5.7], "N63": [0.53, 10.63, 3.96], "Si64": [5.29, 1.32, 9.57], "Si74": [7.46, 2.89, 8.22], "Si75": [10.54, 10.04, 5.79], "Si77": [9.05, 1.74, 9.47], "Si91": [5.65, 1.51, 6.46], "Si92": [8.49, 10.14, 8.64], "Si93": [6.5, 3.4, 0.43], "Si98": [3.16, 2.12, 10.14], "Si107": [2.47, 1.09, 6.9], "Si108": [0.78, 9.85, 8.34], "H112": [7.08, 2.75, 10.35]}}], "notes_on_the_results": {"warnings": ["In Si₃N₄, in both HSE06 and r²SCAN, a longer search lowered a few sites of defects in place of N by 2 eV or more, as the network rebonded about them, so these formation energies are the least settled."]}}